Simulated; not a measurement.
{"formula": "Rb5Np2Cl12", "space_group": "P-1", "property": "Bader charges", "method": {"name": "r²SCAN+U (U = 1 eV on Np), with Bader's analysis of the density", "program": "our DFT code", "known_error": "In our tests on over 100 crystals, our DFT code's and VASP's mean charges of an element differed by 0.01 e in the median, and by about 0.3 e at most, in perchlorates, where our DFT code's match a calculation with all the electrons."}, "notes": ["Sites are numbered by element in the order of the structure's list, and are given only where an element's atoms differ by 0.05 e or more.", "A Bader charge is not an oxidation state: in a salt it's usually smaller, and in an alloy it also counts how the atoms share the space.", "Our own script averages the atoms' charges, and gives any maximum of the density on a bond between two like atoms of a non-metal or metalloid to those atoms.", "Electrons between the atoms, as in an electride, count as an atom's unless the density has a maximum there.", "The values leave out spin–orbit coupling.", "The remaining notes are on the crystal's structure and ground state.", "The ground state's moments on neptunium are the spins alone, without the orbital moments that spin–orbit coupling brings. The real moments on neptunium, and their order, may be quite different, or they may vanish.", "An order of f orbitals can distort a crystal far more here than it really does.", "r²SCAN+U can choose the wrong magnetic order, or give one to a crystal that really has none."], "caution": "The crystal's structure or ground state is in some doubt; see the notes after the results.", "values": {"mean_charges_e": {"Rb": 0.88, "Np": 2.29, "Cl": -0.75}, "charges_of_unlike_sites_e": {"Cl1": -0.72, "Cl2": -0.75, "Cl3": -0.78, "Cl4": -0.74, "Cl5": -0.76, "Cl6": -0.73}, "mean_basin_volumes_Å3": {"Rb": 28.1, "Np": 19.3, "Cl": 32.2}}, "structure": {"cell": {"a": 8.151, "b": 8.843, "c": 9.996, "alpha": 63.9, "beta": 86.47, "gamma": 74.85}, "sites": [["Rb", "1a", 0, 0, 0], ["Rb", "2i", 0.0214, 0.7182, 0.5653], ["Rb", "2i", 0.4959, 0.502, 0.7531], ["Np", "2i", 0.4924, 0.007, 0.2439], ["Cl", "2i", 0.2508, 0.3006, 0.1937], ["Cl", "2i", 0.2562, 0.8229, 0.2817], ["Cl", "2i", 0.3051, 0.3313, 0.5687], ["Cl", "2i", 0.3162, 0.7682, 0.9111], ["Cl", "2i", 0.3301, 0.9339, 0.5466], ["Cl", "2i", 0.3356, 0.1576, 0.9348]], "relaxed_in": "r²SCAN+U (U = 1 eV on Np)", "starting_structure": "a calculated one from the Alexandria database"}, "ground_state": {"method": "r²SCAN+U", "program": "our DFT code", "energy_above_hull_meV_per_atom": 66, "magnetic_order": "ferromagnetic", "kind_of_order_is_decided_in_this_method": false}, "notes_on_the_results": {"notes": ["The basins leave out 9% of the cell, where the density is under 0.001 electrons per bohr³.", "The remaining notes are on the crystal's structure and ground state.", "The crystal's relaxation moved far from the starting structure.", "The crystal's relaxation began in space group C2/m with 19 atoms in the primitive cell, and didn't keep that symmetry.", "The magnetic order is undecided, since the lowest states are too close to rank with confidence.", "The crystal comes out as a metal with its U, which suits insulators: a U favours moments, and an order of charges or orbitals that would open a gap can be missed."]}, "run_times": {"this_property": ["Our DFT code, r²SCAN+U single point with Bader charges (19 atoms, 180 k-points, spin-polarised): 1.7 min on 16 vCPUs (AMD EPYC)."]}}